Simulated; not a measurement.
{"formula": "CrNi6Zn", "space_group": "P4/mmm", "property": "optical response and colour of a metal", "method": {"name": "r²SCAN", "program": "dft", "known_error": "In our tests on 21 metals, its reflectance near 633 nm missed the measured one by 4 percentage points in the median, but by 19 to 28 in copper, TiN and AuAl₂, and in an earlier test by 38 in VN."}, "notes": ["The spectrum is that of independent particles, without local fields or spin–orbit coupling. The free electrons' damping isn't calculated, but taken as 0.1 eV. The transitions between bands are smeared by 0.1 eV, and their lifetimes, which would smooth peaks and dips, are left out.", "A reflectance is a flat surface's at normal incidence, and the colour is that of its mirror reflection in daylight. They and ε are means over polarisations. The film is free-standing and has that mean ε, and the sunlight is AM1.5G. The sphere is far smaller than the wavelength, and a value for a range is a mean over photon energy.", "These are the figures of the magnetic order that is given, and can change much with that order. The plasma energy and colour can be far off if the moments are false.", "The lowest plasmon is taken as the first energy at which ε₁ rises through zero with an ε₂ under 2, or under 5 if that zero is sharp. The strongest peak of energy loss can lie far higher. Over 8 eV ε₁ often grazes zero, so the plasmon can be many eV wide, and another zero could have counted. Its energy hasn't been tested against measurement.", "The remaining notes are on the crystal's structure and ground state.", "r²SCAN puts the magnetic metals Cr, Fe and Co too low in energy beside many of their compounds, so one that has been made can seem unstable, most of all where that element is among its competing phases.", "r²SCAN can give a metal moments that are too large, or that the real one lacks, and can choose the wrong order."], "values": {"unscreened_plasma_energy_of_free_electrons_eV": 3.45, "least_unscreened_plasma_energy_over_polarisations_eV": 2.67, "polarisation_of_plasmon_and_onset": "across c", "lowest_plasmon_eV": 11.65, "interband_onset_eV": null, "reflectance_percent": {"450 nm": 66, "550 nm": 72, "633 nm": 73, "650 nm": 73}, "permittivity_at_633_nm": {"ε1": -20, "ε2": 34}, "interband_ε2": {"0.5 eV": 60, "0.75 eV": 69, "1 eV": 73, "1.25 eV": 54, "1.5 eV": 51, "2 eV": 32, "3 eV": 13, "5 eV": 5.5}, "plasmonic_quality_−ε1/ε2_at_633_nm": 0.57, "colour_CIELAB": {"L*": 88, "a*": 0, "b*": 4, "C*": 4}, "sunlight_absorbed_by_an_opaque_piece_percent": 31, "daylight_through_a_10_nm_film_percent": 15, "width_of_hyperbolic_range_eV": 0.0, "absorption_of_a_small_sphere_in_water_um2_per_um3": {"400 to 700 nm": 11, "700 to 1350 nm": 2.6}, "mean_interband_ε2_from_800_to_2500_nm": 62}, "structure": {"cell": {"a": 3.529, "c": 7.024}, "sites": [["Cr", "1a", 0, 0, 0], ["Ni", "1c", 0.5, 0.5, 0], ["Ni", "1d", 0.5, 0.5, 0.5], ["Ni", "4i", 0, 0.5, 0.2479], ["Zn", "1b", 0, 0, 0.5]], "relaxed_in": "r²SCAN", "starting_structure": "a calculated one from the Alexandria database"}, "ground_state": {"method": "r²SCAN", "program": "dft", "energy_above_hull_meV_per_atom": 2, "magnetic_order": "ferrimagnetic"}, "notes_on_the_results": {"notes": ["The free electrons' plasma energy is 3.45 eV (3.8 across c and 2.7 along c). The plasmon is given for light polarised across c, where the crystal conducts best. That polarisation's ε₁ first rises through zero at 0.58 eV, but with an ε₂ of 66 that is too damped to count as a plasmon. The lowest zero that is sharp, or has little loss, is the plasmon at 11.65 eV.", "Up to 8 eV, the mean ε₂ of the transitions between bands has local peaks of 78 at 0.9 eV and 7.3 at 5.7 eV. For light polarised across c, the ε₂ of the transitions between bands is already over 1 at 0.3 eV, the lowest energy that is looked at, so no onset is given. A clear window, in which it stays under 1 just above the plasmon, is looked for only where the plasmon lies under 5 eV.", "At 633 nm, depending on the polarisation, it reflects 72% across c and 75% along c, a contrast of 3 points.", "Between 0.5 and 5 eV, a small sphere of it in water absorbs with its most prominent peak at 4.92 eV, where its cross-section for each volume is 91 μm² per μm³ and ε is −2.1 + 5.2i for the polarisation that absorbs most. The sphere's plasmon needs ε₁ near −3.5 and a small ε₂.", "From 0.3 eV, the lowest energy that is looked at, to 0.57 eV, ε₁ is negative for one polarisation and positive for another, and that is the widest of several such stretches. But to count as hyperbolic it has to be larger in size than ε₂ in both, and no such range is 0.05 eV wide. Within that stretch it comes nearest at 0.40 eV, where ε is −44 + 88i across c and 33 + 66i along c."]}, "run_times": {"this_property": ["r²SCAN single point with independent-particle optics (8 atoms, 1,024 k-points, 65 empty bands, spin-polarised): 44 min on 4 vCPUs (AMD EPYC)."]}}